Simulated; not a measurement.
{"formula": "CsInTe2", "space_group": "C2/c", "property": "relaxed structure and ground state", "method": {"name": "B3LYP", "program": "dft", "in_general": "The crystal is relaxed with density functional theory in a plane-wave PAW code, using B3LYP, a hybrid functional that was fitted to molecules, with a fifth of exact exchange, with spin. DFT starts from a learned potential's guess (PET-MAD or PET-OMat) where that lies near the starting structure, and from the starting structure too where the guess goes far. A few collinear magnetic orders are tried wherever a moment survives, and the relaxation keeps the starting symmetry unless such an order lowers it. All this is at 0 K, for perfectly ordered crystals, without zero-point energy, spin–orbit coupling, a Hubbard U or long-range dispersion forces. Here r²SCAN relaxes each crystal first and searches its magnetic orders. B3LYP then relaxes it again on a coarser k-mesh, and its energy is corrected to the usual mesh by the change that r²SCAN shows between the two. In HSE06, where we tested it, that leaves an error of about 2 meV per atom in an insulator, and up to 20 in a metal. Where both functionals give a crystal no moments and a gap of over 0.15 eV, and r²SCAN shows that the coarser mesh displaces its structure, that is corrected in the same way.", "caveats": ["Spin–orbit coupling, which is left out, may narrow this gap. In our tests on 257 tellurides, pooled over methods from PBE and r²SCAN to hybrids and G₀W₀, it took 0.2 eV off the gap in the median, and up to 0.6."]}, "structure": {"cell": {"a": 12.916, "b": 12.916, "c": 18.597, "beta": 100.02}, "sites": [["Cs", "8f", 0.037, 0.1877, 0.3941], ["Cs", "8f", 0.2154, 0.4379, 0.1124], ["In", "8f", 0.1025, 0.1891, 0.6654], ["In", "8f", 0.1448, 0.4364, 0.8348], ["Te", "4e", 0, 0.4284, 0.25], ["Te", "4e", 0, 0.9463, 0.25], ["Te", "8f", 0.0444, 0.3132, 0.9295], ["Te", "8f", 0.2063, 0.0633, 0.5728], ["Te", "8f", 0.2409, 0.1875, 0.2496]], "relaxed_in": "B3LYP", "starting_structure": "a measured one from the Crystallography Open Database", "before_relaxation": {"space_group": "C2/c", "cell": {"a": 12.355, "b": 12.362, "c": 18.105, "beta": 99.89}, "sites": [["Cs", "8f", 0.0361, 0.1874, 0.3966], ["Cs", "8f", 0.2154, 0.4372, 0.1108], ["In", "8f", 0.1031, 0.1877, 0.6654], ["In", "8f", 0.1458, 0.4369, 0.8336], ["Te", "4e", 0, 0.4222, 0.25], ["Te", "4e", 0, 0.9527, 0.25], ["Te", "8f", 0.0461, 0.3127, 0.9304], ["Te", "8f", 0.2049, 0.0614, 0.5698], ["Te", "8f", 0.235, 0.1878, 0.2507]]}}, "values": {"volume_Å3_per_atom": 47.74, "density_g_per_cm3": 4.37, "formation_energy_eV_per_atom": -0.948, "band_gap_eV": 2.32, "least_direct_gap_eV": 2.32, "magnetic_order": "none"}, "measured": ["Measured at an unlisted temperature: a = 12.355 Å, b = 12.362 Å, c = 18.105 Å and β = 99.89° (Lin et al., Inorganic Chemistry, 2013; COD 4336326). The relaxed volume is 12.2% larger. In the measured cell, the relaxed fractional coordinates put every atom within 0.08 Å of its measured place."], "notes_on_the_results": {"notes": ["Relaxed CsInTe₂: space group C2/c, 32 atoms in the primitive cell, 47.74 Å³ per atom, 4.37 g/cm³", "Neighbours: Cs1 has 8 Te (6 at 3.96 to 4.09 and 2 at 4.58 to 4.63 Å) and 2 Cs at 4.56 and 4.58 Å. Cs2 has 8 Te (6 at 4.05 to 4.10 and 2 at 4.61 to 4.65 Å) and 2 Cs at 4.56 and 4.58 Å. In1 and In2 have 4 Te at 2.83 to 2.86 Å [InTe₄ tetrahedron, angles 106 to 113°]. Te1, Te2 and Te5 have 2 In at 2.83 Å (104° apart) and 4 Cs at 4.08 to 4.10 Å. Te3 and Te4 have 2 In at 2.85 to 2.86 Å (105 to 107° apart) and 4 Cs (2 at 3.96 to 4.09 and 2 at 4.58 to 4.65 Å).", "Formation energy: −0.948 eV per atom, from bcc Cs (space group Im-3m), tetragonal In (space group I4/mmm) and trigonal Te (space group P3_121).", "Magnetism: no moments.", "r²SCAN had relaxed the crystal to 44.48 Å³ per atom.", "Band gap (B3LYP): 2.32 eV, direct, at Γ. Spin–orbit coupling, which is left out, may narrow this gap. In our tests on 257 tellurides, pooled over methods from PBE and r²SCAN to hybrids and G₀W₀, it took 0.2 eV off the gap in the median, and up to 0.6. On this structure r²SCAN's gap is 1.65 eV, and direct."]}, "run_times": {"this_calculation": ["The learned potential PET-MAD, first guess at the structure, which DFT may not use (32 atoms): 13 s on 4 vCPUs (AMD EPYC).", "r²SCAN single point, 2 runs (32 atoms): 35 s (30 k-points) and 54 s (9 k-points, spin-polarised) on 16 vCPUs (Intel Xeon).", "r²SCAN single point (32 atoms, 9 k-points): 22 s on 4 vCPUs (AMD EPYC).", "r²SCAN relaxation, 2 runs (32 atoms): 23 s (9 k-points, 6 steps) and 72 s (30 k-points, 2 steps) on 16 vCPUs.", "B3LYP relaxation (32 atoms, 9 k-points, 8 steps): 3.6 min on 32 vCPUs (AMD EPYC).", "r²SCAN single point with band energies, 2 runs (32 atoms, 9 k-points): 44 s (bands at 11 k-points) and 57 s (bands at 46 k-points) on 16 vCPUs (Intel Xeon).", "B3LYP single point (32 atoms, 4 k-points): 32 s on 32 vCPUs (Intel Xeon).", "Together these used 3.5 vCPU-hours."]}}